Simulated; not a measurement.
{"step": "Ti(NH)Br* → Ti(HBr)N*", "face": "TiN(100)", "about": "Part of a network of reactions for the thermal atomic layer deposition of TiN on itself. The slab was cut from the crystal at rev-vdW-DF2's lattice (a = 4.230 Å), and is 6.4 Å thick, with its lowest 50% of atoms held and N and Ti outermost. In rev-vdW-DF2 it had the lowest surface energy of 6 endings with the film's own formula, of 6 low-index faces that aren't polar, each in its smallest cell. In rev-vdW-DF2's tests of this slab with Cl, CO and an adatom, a finer k-mesh than the energies' moved an energy of adsorption by up to 0.03 eV (1.4%), a wider cell (where the site was the same) by 0.010 eV (0.5%), and more held layers by 0.12 eV (6.2%), where the percentages are of those energies' mean size. Its low work function can bring the program's warning of density in the vacuum, but 7.5 Å more vacuum moved the energies of NH₃, NH₂ and Br by under 0.001 eV (0.1% of their binding). Vibrations are taken on a rigid slab, so by the reduced mass the stretch of a bond to one of its N, other than H's, can be a quarter or more too low.", "method": "Plane-wave PAW DFT in our DFT code. rev-vdW-DF2 made the structures and vibrations, from starts that learned potentials proposed, and r²SCAN+rVV10, optB88-vdW and RPBE are single points on those structures. optB88-vdW is close kin to rev-vdW-DF2, so their agreement shows little, and RPBE has no dispersion, so it binds large fragments too weakly. A star marks what is adsorbed. Each fragment is alone in its cell on a clean face, where a film that grows is crowded and rough. Energies are electronic, with no zero-point energy unless they say so. The slab is Ti48N48, with its lowest 48 atoms held, in a cell of 1.07 nm² by 25 Å, with a dipole correction. Its k-mesh is 2×2 shifted for structures and 3×3 for energies, which are extrapolated from a Gaussian smearing of 0.2 eV. Each energy had a search for lower electronic states. rev-vdW-DF2's also tested for a magnet, and the other methods have spin only where it found one. Wavenumbers are with the slab held still, so by the reduced mass the stretch of a bond to one of its atoms is too low, by up to about half where that atom is much the lighter. Reactants and products are each at their lowest found, and apart, from runs that aren't among those timed here. Atoms count as bonded within 1.22 times the sum of their covalent radii plus 0.1 Å, and hollows of different stacking aren't told apart.", "search": "The learned potential PET-MAD began 36 scans and 80 guesses with the bonds half made, and refined the lowest, which it also tried at 24 other places. Another learned potential climbed from 32 copies of the lowest tops. DFT tried 1 of the lowest paths, and a lower one may exist. Moves between sites and conformers are taken to be faster than the step. One calculator jumped between all these structures, which is the likely cause of any warning on its trajectory's energy.", "known_errors": ["Against 15 barriers of small molecules on Ru, Rh, Ir and NiAl, derived from measurements (three are those of functionals that match molecular beams, one of them RPBE), the mean absolute error was 0.41 eV (46% of the mean size) in rev-vdW-DF2, 0.50 (55%) in r²SCAN+rVV10, 0.35 (39%) in optB88-vdW and 0.16 (18%) in RPBE. On average rev-vdW-DF2 put the 7 from the gas 0.56 eV (77%) too low, the 5 splittings on the surface 0.29 eV (31%) too low and the 3 recombinations 0.28 eV (22%) too high. In rev-vdW-DF2, 29 differences between them of over 0.2 eV (0.87 on average) were 58% off, and 86% had the right sign. So rev-vdW-DF2 missed our pass mark (0.2 eV and 25%, with differences under 50% off and 85% right in sign). RPBE met it. Trends between faces are barely tested. No measured case had a halogen, a precursor or a large ligand, or was on Mo or a silicide.", "In all 26 whole reactions that were checked against tabulated enthalpies (of metal halides, carbonyls and RuO₄), all four methods put the way from the gaseous precursor to the film too far uphill, by a mean 1.6 to 1.9 eV a molecule (47% to 57% of the mean size). Their spread doesn't show this error, and how it's shared among the steps is unknown.", "A random 162 steps were searched again on PET-MAD alone, about three times as hard and from another seed. In rev-vdW-DF2 its top was over 0.1 eV lower (about 14% of a typical barrier) in 24, and that much higher in 11. Only 10 of the lower ones were converged saddles that lead to the products, and those were at most 0.5 eV lower.", "As a test of the program alone, VASP made r²SCAN+rVV10 single points on the same structures for 1099 steps of smaller fragments without spin. Its barriers differed from our DFT code's by a mean 0.004 eV (0.6% of their mean size), and by at most 0.03."], "outcome": "The top is a saddle that was converged on DFT's forces, with a negative curvature along its mode. DFT relaxations from its two sides gave the structures before and after it. Those could stop at 0.05 eV/Å, so either may be a shelf and no true minimum.", "top_above_the_reactants_eV": {"rev-vdW-DF2": 3.05, "r²SCAN+rVV10": 3.38, "optB88-vdW": 3.09, "RPBE": 2.85, "range": "0.53 eV, 17% of their mean size (0.33 eV without RPBE)"}, "reaction_energy_eV": {"rev-vdW-DF2": 3.02, "r²SCAN+rVV10": 3.37, "optB88-vdW": 3.04, "RPBE": 2.84, "range": "0.53 eV, 17% of their mean size (0.35 eV without RPBE)", "signs": "agree"}, "rates": {"about": "By transition-state theory, at kT/h over the highest in free energy of the top and the two sides, with no tunnelling, diffusion or count of equivalent paths. Where two fragments meet, a constant is per site, and is to be multiplied by both coverages. The adsorbate's atoms vibrate harmonically on a rigid slab, with imaginary modes and those under 50 cm⁻¹ raised to that, which understates the entropy of what is loosely bound.", "°C": [200, 300, 400], "forward": {"rev-vdW-DF2_zero_point_change_to_the_top_eV": -0.11, "rev-vdW-DF2_prefactor_over_the_top_at_300_°C_per_s": "1.2e+13", "log10_rate_constant_per_s": {"rev-vdW-DF2": [-18.3, -12.8, -8.9], "r²SCAN+rVV10": [-21.8, -15.7, -11.4], "optB88-vdW": [-18.8, -13.2, -9.2], "RPBE": [-16.2, -11.0, -7.4], "range": [5.6, 4.7, 4.0], "range_without_RPBE": [3.5, 2.9, 2.5]}}, "backward": {"rev-vdW-DF2_zero_point_change_to_the_top_eV": 0.01, "rev-vdW-DF2_prefactor_over_the_top_at_300_°C_per_s": "3.6e+12", "log10_rate_constant_per_s": {"rev-vdW-DF2": [12.1, 12.2, 12.3], "r²SCAN+rVV10": [12.4, 12.4, 12.5], "optB88-vdW": [11.9, 12.1, 12.2], "RPBE": [12.3, 12.4, 12.4], "range": [0.5, 0.3, 0.3], "range_without_RPBE": [0.5, 0.3, 0.3]}}}, "in_rev-vdW-DF2": {"apart": {"Ti(NH)Br*": "Ti to 1 N and 4 Ti; Br to 1 Ti; N to 1 Ti", "Ti(HBr)N*": "Ti to 1 N and 4 Ti; N to 1 Ti"}, "along_the_path": {"before": {"eV_against_the_top_on_the_structures_mesh": -3.05, "parting_N3–H4_Å": 1.02, "forming_Br2–H4_Å": 4.95, "bonded": "Ti to 1 N and 4 Ti; Br to 1 Ti; N to 1 Ti"}, "top": {"eV_against_the_top_on_the_structures_mesh": 0.0, "parting_N3–H4_Å": 3.16, "forming_Br2–H4_Å": 1.45, "bonded": "Ti to 1 N and 4 Ti; N to 1 Ti"}, "after": {"eV_against_the_top_on_the_structures_mesh": -0.02, "parting_N3–H4_Å": 3.96, "forming_Br2–H4_Å": 1.48, "bonded": "Ti to 1 N and 4 Ti; N to 1 Ti"}}, "at_the_top": {"bonds_to_the_slab_Å": {"Ti1–N(s)": [1.94], "Ti1–Ti(s)": [2.75, 3.0, 3.03, 3.12], "N3–Ti(s)": [1.9]}, "own_bonds_Å": {"Ti1–Br2": 2.74, "Ti1–N3": 1.73, "Br2–H4": 1.45}, "bader_charge_e": -0.1, "bader_charges_e": {"Ti1": 1.15, "Br2": -0.19, "N3": -1.22, "H4": 0.16}, "work_function_eV": {"clean": 3.17, "with_it": 2.91}, "d_band_centre_of_the_bonded_atoms_when_clean_eV": 0.79, "largest_move_of_a_slab_atom_Å": 0.33, "wavenumbers_cm-1": "34i 10 87 88 107 139 194 228 327 549 814 2266", "structure_Å": "Ti1 0.00 0.00 1.96; Br2 0.12 -0.85 4.56; N3 -0.32 1.70 2.04; H4 -0.15 0.52 4.96; Ti(s) -0.39 2.04 0.17; Ti(s) 2.19 0.31 -0.10; Ti(s) -2.12 -0.55 -0.09; Ti(s) 0.47 -2.26 -0.13; N(s) 0.04 -0.12 0.03"}}, "run_times": ["a search for a fragment's poses with the learned potential PET-MAD (100 atoms): 329 s on 16 vCPUs (AMD EPYC).", "a search for a step's saddles with the learned potential PET-MAD (100 atoms): 981 s on 16 vCPUs (AMD EPYC).", "rev-vdW-DF2 search for a saddle and its ends in our DFT code, with the learned potential PET-MAD choosing the steps, 2 runs (100 atoms): 503 to 1,198 s each on 16 vCPUs (Intel Xeon).", "rev-vdW-DF2 relaxation of a slab in our DFT code (96 atoms): 72 s on 16 vCPUs (Intel Xeon).", "rev-vdW-DF2 single point on a slab in our DFT code, with a search for lower electronic states, 3 runs (96 to 100 atoms): 53 to 546 s each on 16 vCPUs (AMD EPYC, Intel Xeon).", "r²SCAN+rVV10 single point on a slab in our DFT code, with a search for lower electronic states, 2 runs (96 to 100 atoms): 141 to 154 s each on 16 vCPUs (AMD EPYC).", "optB88-vdW single point on a slab in our DFT code, with a search for lower electronic states, 2 runs (96 to 100 atoms): 53 to 60 s each on 16 vCPUs (AMD EPYC).", "RPBE single point on a slab in our DFT code, with a search for lower electronic states, 2 runs (96 to 100 atoms): 44 to 125 s each on 16 vCPUs (AMD EPYC, Intel Xeon).", "searches for saddles and their ends with a learned potential, and not DFT (100 atoms): 57 s on one shared H100.", "rev-vdW-DF2 force constants of an adsorbate by finite differences in our DFT code (100 atoms): 343 s on 16 vCPUs (AMD EPYC)."]}